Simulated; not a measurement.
{"formula": "AgI3O8", "space_group": "Pnc2", "property": "spin–orbit splittings at the band edges", "method": {"name": "r²SCAN with spin–orbit coupling", "program": "dft", "known_error": "In our tests on 11 semiconductors with no atom heavier than tellurium, r²SCAN's split-off energies were typically 5% under the measured ones (in Carrier and Wei, arXiv:cond-mat/0403409), while its gaps are usually too narrow, and its spin splittings have had only one test against measurement (Sakano et al., arXiv:1205.3005)."}, "notes": ["The bands, and so the gap, were made self-consistent with spin–orbit coupling, with no atom moved.", "Coordinates of k are in the reciprocal axes of the conventional cell.", "The remaining notes are on the crystal's structure and ground state.", "r²SCAN puts Cu's and Ag's filled d levels too high, so such a compound's gap is typically 0.8 to 1.5 eV too narrow, and can close.", "With spin–orbit coupling a gap in r²SCAN is usually too narrow, so it needn't be nearer the real one than the gap without."], "caution": "The crystal's structure or ground state is in some doubt; see the notes after the results.", "structure": {"cell": {"a": 8.19, "b": 8.168, "c": 11.74}, "sites": [["Ag", "2a", 0, 0, 0], ["Ag", "2b", 0.5, 0, 0.028], ["I", "2a", 0, 0, 0.5731], ["I", "2b", 0.5, 0, 0.4507], ["I", "4c", 0.2542, 0.2192, 0.8221], ["I", "4c", 0.2717, 0.7445, 0.705], ["O", "4c", 0.0526, 0.1655, 0.67], ["O", "4c", 0.079, 0.2454, 0.4124], ["O", "4c", 0.2348, 0.5689, 0.6152], ["O", "4c", 0.2336, 0.5903, 0.0877], ["O", "4c", 0.2755, 0.0031, 0.8461], ["O", "4c", 0.3331, 0.5445, 0.8531], ["O", "4c", 0.4188, 0.2387, 0.4379], ["O", "4c", 0.4876, 0.7382, 0.1822]], "relaxed_in": "r²SCAN", "starting_structure": "a measured one from the Crystallography Open Database"}, "values": {"r²SCAN_gap_without_the_coupling_eV": 2.62, "r²SCAN_gap_with_the_coupling_eV": 2.39, "valence_top_at": "near k = (0.33, 0, 0)", "conduction_bottom_at": "near k = (0, 0.06, 0)", "valence_spin_splitting_meV": 85, "valence_spin_splitting_coefficient_α_eV_Å": 0.4, "conduction_spin_splitting_meV": 21, "conduction_spin_splitting_coefficient_α_eV_Å": 0.22}, "ground_state": {"method": "r²SCAN", "program": "dft", "energy_above_hull_meV_per_atom": 0, "magnetic_order": "none"}, "notes_on_the_results": {"notes": ["Without the coupling, neither edge is a threefold level that lies clear of the other bands, so no split-off energy is given.", "Spins at the valence edge: the band's two branches lie 85 meV apart. The edge lies 0.128 Å⁻¹ from the zone-boundary point k = (0.5, 0, 0), where time reversal makes them meet, and 28 meV higher than the band there. Near that point they part by 2αk, with a linear coefficient α of 0.40 eV Å along [1 0 0] and next to nothing across it. The spins keep mostly to one axis, along [0 1 0]. Their component along it makes up 100% of their squared length, with each direction of k weighted by its splitting squared. Rashba's pattern makes up 49% of the spins' squared length, with the same weights.", "Spins at the conduction edge: the band's two branches lie 21 meV apart. The edge lies 0.048 Å⁻¹ from Γ, where time reversal makes them meet, and 4.4 meV lower than the band there. Near Γ they part by 2αk, with a linear coefficient α of 0.22 eV Å across [0 0 1] and next to nothing along it. The two branches carry next to no spin. What they have is about 9% of a full spin, and its share on one axis, 54%, doesn't count.", "The remaining notes are on the crystal's structure and ground state.", "The ground state's band edges weren't searched for again with spin–orbit coupling, so its gap with that may be too wide."]}, "run_times": {"this_property": ["r²SCAN+SOC single point with band energies (48 atoms, 18 k-points, with a search for the band edges over many further k-points): 12 min on 16 vCPUs (Intel Xeon)."]}}